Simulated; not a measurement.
{"material": "amorphous Lu₂Zn₂O₅ on Si", "family": "amorphous insulators on silicon, germanium and other cubic channels", "design": {"channel": "Si", "host": "Lu", "guest": "Zn", "share": 0.5, "nitrogen": 0}, "what": "one periodic stack of amorphous Lu₂Zn₂O₅ and Si(001), with two interfaces", "formula": "Lu28Zn28O86Si88", "method": "A stack is periodic, with two abrupt interfaces on Si(001), and has no native oxide, interlayer, hydrogen or fixed charge. The insulator has just enough extra anions to take the electrons of the faces' cut bonds. The insulator was melted and quenched between the faces by the learned potential PET-MAD, with every mass set to 25 u, under restraints that keep the channel whole, its back bonds free of anions, the anions apart and the film unpolarised. Then r²SCAN relaxed it for up to about eight steps at one k-point, with the channel's inner planes held, and lined up the two sides by the potentials at their atoms. The insulator's edges are medians over 6 cells of the glass alone, which PET-MAD quenched and r²SCAN relaxed. They are from PBE0 with 1/ε∞ of exact exchange, in one snapshot of PET-MAD's zero-point and 300 K vibrations. The channel's edges are HSE06's at r²SCAN's lattice, with the valence edge raised as spin–orbit coupling raises r²SCAN's. The code is our DFT code, but for the channel's lattice and spin–orbit shift and the glass's ε∞, which are VASP's.", "check_against_measurements": {"summary": "This method failed its check, against internal photoemission from one group on 12 channels and photoemission from seven groups on silicon. Between channels, a change in the insulator's conduction edge over the channel's valence edge was 0.68 eV off (root mean square), where 0.5 was allowed and predicting no change gives 0.70. A change of insulator was 0.69 eV off for electrons, against 0.64, and 0.87 for holes, against 0.92. Without silica, both were about twice as far off as predicting no change. Against internal photoemission, the conduction edges of insulators other than silica lay 0.5 eV too low on silicon, on average, and 0.5 eV too high on germanium. Barriers for holes were 0.7 eV too high on average, and Al₂O₃'s and HfO₂'s on silicon 0.9 to 2.3 eV too high. Nine of the alloy channels weren't compared, SiGe among them. The channel's gap, which the barrier for electrons subtracts, is unchecked, as are the density, the permittivity and the bonds.", "properties": {}}, "caveats": ["The potential feels no long-range field, and it sets where the ions near the interface end up, and so the interface's dipole. Melting eight pairs again in r²SCAN moved their mean barriers by up to 0.7 eV, and the standard errors leave that out.", "A stack has a gap if r²SCAN gives it over 0.3 eV at its one k-point. The others are averaged in, and the mean is unsound if they are the majority.", "By our own rule, a cell is partly crystallised if its cations' strongest Bragg peak is over half a perfect crystal's. Glassy ones have 0.15 to 0.4 of it, and some lie between.", "The hybrid's gaps of these glasses can miss those of real films by about 2 eV either way. Silica's is 9.9 eV against a measured 8.9 (Afanas'ev and Stesmans, 2000)."], "against_photoemission": "This very pair wasn't compared. In the check's LaLuO₃ on Si, the insulator's conduction edge over the channel's valence edge is 0.12 eV below one group's measured value, and the barrier for holes is 0.21 eV above what follows from that group's gap of the insulator. In the check's Lu₂O₃ on Si, the insulator's conduction edge over the channel's valence edge is 0.32 eV below one group's measured value, and the barrier for holes is 0.57 eV above what follows from that group's gap of the insulator. This design may miss by another amount.", "this_stack": {"electron_barrier_ev": 0.545, "hole_barrier_ev": 2.734, "r2scan_gap_at_one_k_point_ev": 1.11}, "mean_of_all_stacks": {"electron_barrier_ev": 0.753, "hole_barrier_ev": 2.529, "percent_with_a_gap": 60.0}, "partly_crystallised": false, "strongest_bragg_peak_of_the_cations": 0.211, "mean_atom_of_the_channel_faces": {"bonds_to_insulator_anions": 2.0, "bonds_to_insulator_cations": 0.0, "bonds_along_the_face": 0.0, "share_with_under_four_bonds": 0.0}, "largest_force_left_ev_angstrom": 0.08, "quench_ps": 14.4, "structure_from_learned_potential": {"lattice_angstrom": [[10.88, 0.0, 0.0], [0.0, 10.88, 0.0], [0.0, 0.0, 31.32]], "sites_fractional": [["Si", 0.0185, 0.0129, 0.431], ["Si", 0.2216, 0.2325, 0.4362], ["Si", 0.9799, 0.4817, 0.4316], ["Si", 0.2758, 0.7719, 0.4338], ["Si", 0.4883, 0.9724, 0.4385], ["Si", 0.759, 0.2837, 0.4386], ["Si", 0.5062, 0.5212, 0.4367], ["Si", 0.7397, 0.7041, 0.439], ["Si", 0.1201, 0.3693, 0.3901], ["Si", 0.3772, 0.1224, 0.396], ["Si", 0.1305, 0.875, 0.3893], ["Si", 0.3772, 0.6296, 0.39], ["Si", 0.6159, 0.3773, 0.393], ["Si", 0.8701, 0.1328, 0.395], ["Si", 0.632, 0.8645, 0.3963], ["Si", 0.8742, 0.6199, 0.3881], ["Si", 0.995, 0.2466, 0.3471], ["Si", 0.2544, 0.0039, 0.3478], ["Si", 0.0008, 0.7502, 0.3474], ["Si", 0.249, 0.5, 0.3486], ["Si", 0.4971, 0.2473, 0.3496], ["Si", 0.7493, 0.999, 0.3511], ["Si", 0.5056, 0.7519, 0.3478], ["Si", 0.7447, 0.4958, 0.347], ["Si", 0.125, 0.125, 0.3039], ["Si", 0.375, 0.375, 0.3039], ["Si", 0.125, 0.625, 0.3039], ["Si", 0.375, 0.875, 0.3039], ["Si", 0.625, 0.125, 0.3039], ["Si", 0.875, 0.375, 0.3039], ["Si", 0.625, 0.625, 0.3039], ["Si", 0.875, 0.875, 0.3039], ["Si", 0.0, 0.0, 0.2605], ["Si", 0.25, 0.25, 0.2605], ["Si", 0.0, 0.5, 0.2605], ["Si", 0.25, 0.75, 0.2605], ["Si", 0.5, 0.0, 0.2605], ["Si", 0.75, 0.25, 0.2605], ["Si", 0.5, 0.5, 0.2605], ["Si", 0.75, 0.75, 0.2605], ["Si", 0.125, 0.375, 0.2171], ["Si", 0.375, 0.125, 0.2171], ["Si", 0.125, 0.875, 0.2171], ["Si", 0.375, 0.625, 0.2171], ["Si", 0.625, 0.375, 0.2171], ["Si", 0.875, 0.125, 0.2171], ["Si", 0.625, 0.875, 0.2171], ["Si", 0.875, 0.625, 0.2171], ["Si", 0.0, 0.25, 0.1737], ["Si", 0.25, 0.0, 0.1737], ["Si", 0.0, 0.75, 0.1737], ["Si", 0.25, 0.5, 0.1737], ["Si", 0.5, 0.25, 0.1737], ["Si", 0.75, 0.0, 0.1737], ["Si", 0.5, 0.75, 0.1737], ["Si", 0.75, 0.5, 0.1737], ["Si", 0.125, 0.125, 0.1303], ["Si", 0.375, 0.375, 0.1303], ["Si", 0.125, 0.625, 0.1303], ["Si", 0.375, 0.875, 0.1303], ["Si", 0.625, 0.125, 0.1303], ["Si", 0.875, 0.375, 0.1303], ["Si", 0.625, 0.625, 0.1303], ["Si", 0.875, 0.875, 0.1303], ["Si", 0.9932, 0.0048, 0.0875], ["Si", 0.2439, 0.2569, 0.0885], ["Si", 0.998, 0.5039, 0.0846], ["Si", 0.2467, 0.752, 0.0858], ["Si", 0.498, 0.0014, 0.0872], ["Si", 0.7474, 0.2528, 0.0846], ["Si", 0.5011, 0.4988, 0.0862], ["Si", 0.7516, 0.7487, 0.0874], ["Si", 0.1245, 0.3786, 0.0416], ["Si", 0.3664, 0.1288, 0.0477], ["Si", 0.1154, 0.88, 0.0446], ["Si", 0.3744, 0.6249, 0.0436], ["Si", 0.6212, 0.3744, 0.039], ["Si", 0.8717, 0.1267, 0.0411], ["Si", 0.6234, 0.8723, 0.0459], ["Si", 0.8756, 0.6329, 0.0398], ["Si", 0.0189, 0.2333, 0.9989], ["Si", 0.2235, 0.026, 0.0048], ["Si", 0.9795, 0.7847, 0.9953], ["Si", 0.2735, 0.4825, 0.9986], ["Si", 0.4661, 0.2607, 0.0008], ["Si", 0.758, 0.9783, 0.0015], ["Si", 0.5135, 0.7373, 0.0013], ["Si", 0.7242, 0.5308, 0.9989], ["Lu", 0.2554, 0.7646, 0.9403], ["O", 0.1083, 0.5853, 0.7435], ["O", 0.935, 0.8347, 0.7205], ["O", 0.6199, 0.6377, 0.9836], ["O", 0.3768, 0.8727, 0.4529], ["Zn", 0.4013, 0.4735, 0.7581], ["O", 0.4316, 0.4841, 0.4802], ["O", 0.9715, 0.9384, 0.473], ["O", 0.2104, 0.6695, 0.8805], ["O", 0.9889, 0.1594, 0.5325], ["Zn", 0.2317, 0.687, 0.7708], ["Lu", 0.2606, 0.7671, 0.6658], ["Lu", 0.5552, 0.0835, 0.5415], ["O", 0.014, 0.4407, 0.638], ["O", 0.7085, 0.7116, 0.7525], ["O", 0.6765, 0.5671, 0.5443], ["O", 0.1745, 0.0991, 0.8226], ["O", 0.77, 0.5083, 0.9496], ["Lu", 0.5226, 0.765, 0.7335], ["O", 0.5641, 0.0221, 0.4782], ["Zn", 0.882, 0.4923, 0.8285], ["O", 0.9415, 0.0937, 0.7734], ["O", 0.9856, 0.2023, 0.6348], ["O", 0.802, 0.7391, 0.8909], ["O", 0.549, 0.6494, 0.8729], ["O", 0.8212, 0.6981, 0.4838], ["O", 0.4574, 0.1228, 0.8683], ["Lu", 0.5709, 0.0167, 0.8185], ["O", 0.1294, 0.1102, 0.4485], ["O", 0.6235, 0.611, 0.4502], ["Lu", 0.35, 0.8493, 0.5564], ["Zn", 0.8173, 0.5175, 0.5071], ["O", 0.1662, 0.3616, 0.8268], ["Zn", 0.0562, 0.1556, 0.7338], ["Zn", 0.9917, 0.5985, 0.6089], ["O", 0.4816, 0.3459, 0.7948], ["Zn", 0.0469, 0.2226, 0.8276], ["O", 0.4909, 0.1816, 0.9578], ["O", 0.366, 0.0327, 0.5356], ["Zn", 0.4703, 0.5715, 0.6619], ["O", 0.5094, 0.241, 0.6988], ["Lu", 0.262, 0.9749, 0.7657], ["O", 0.645, 0.3496, 0.8844], ["O", 0.2353, 0.5469, 0.9539], ["O", 0.3733, 0.3738, 0.987], ["Zn", 0.6913, 0.5338, 0.7486], ["Lu", 0.5554, 0.2901, 0.6319], ["Zn", 0.6226, 0.1048, 0.6959], ["Lu", 0.5654, 0.9023, 0.638], ["O", 0.1855, 0.1658, 0.5795], ["O", 0.2719, 0.2771, 0.6495], ["O", 0.1232, 0.1284, 0.9879], ["Lu", 0.3395, 0.23, 0.8253], ["O", 0.2895, 0.9102, 0.6207], ["Lu", 0.204, 0.4776, 0.8851], ["O", 0.8671, 0.8827, 0.9808], ["O", 0.1549, 0.8896, 0.5377], ["Lu", 0.0404, 0.3127, 0.5797], ["O", 0.6822, 0.0091, 0.9584], ["O", 0.7066, 0.5251, 0.8142], ["Zn", 0.237, 0.5775, 0.5909], ["O", 0.5187, 0.5566, 0.7225], ["Lu", 0.3866, 0.7479, 0.8446], ["O", 0.0915, 0.6314, 0.5559], ["Zn", 0.7576, 0.4753, 0.5959], ["Zn", 0.6724, 0.6401, 0.9168], ["O", 0.861, 0.3984, 0.451], ["Lu", 0.5391, 0.468, 0.8449], ["Zn", 0.8233, 0.2423, 0.7724], ["O", 0.8777, 0.4013, 0.5499], ["O", 0.2148, 0.7041, 0.4747], ["O", 0.6082, 0.9242, 0.8802], ["O", 0.4675, 0.7501, 0.664], ["Lu", 0.7873, 0.937, 0.9052], ["O", 0.7687, 0.9155, 0.8081], ["Zn", 0.896, 0.0018, 0.5267], ["Lu", 0.9985, 0.7112, 0.8767], ["O", 0.9078, 0.8361, 0.5517], ["O", 0.3633, 0.6341, 0.5515], ["O", 0.9983, 0.5062, 0.8846], ["Zn", 0.7697, 0.2491, 0.8677], ["Zn", 0.8231, 0.2389, 0.5293], ["O", 0.7043, 0.2503, 0.4847], ["Lu", 0.5014, 0.4908, 0.5487], ["O", 0.8194, 0.633, 0.6137], ["O", 0.4075, 0.0853, 0.7817], ["Zn", 0.3345, 0.2192, 0.707], ["O", 0.2004, 0.0845, 0.7101], ["Lu", 0.8254, 0.0713, 0.6231], ["O", 0.2869, 0.9592, 0.9651], ["Lu", 0.1716, 0.43, 0.6797], ["Zn", 0.0635, 0.8467, 0.5895], ["Zn", 0.9167, 0.4342, 0.9304], ["O", 0.2365, 0.2943, 0.4829], ["O", 0.2178, 0.4139, 0.5633], ["O", 0.3107, 0.8099, 0.7297], ["O", 0.9258, 0.6632, 0.8138], ["Zn", 0.1238, 0.4234, 0.771], ["O", 0.7577, 0.8752, 0.6304], ["Zn", 0.1775, 0.9457, 0.8586], ["Lu", 0.8768, 0.3207, 0.6776], ["O", 0.7502, 0.3703, 0.7333], ["Lu", 0.7064, 0.7316, 0.8228], ["O", 0.2802, 0.5728, 0.6512], ["O", 0.9982, 0.9681, 0.63], ["O", 0.3604, 0.5911, 0.8032], ["O", 0.7434, 0.3231, 0.6277], ["Lu", 0.2287, 0.5083, 0.502], ["O", 0.8947, 0.3149, 0.8249], ["O", 0.3244, 0.8881, 0.8895], ["O", 0.0062, 0.9068, 0.8699], ["O", 0.805, 0.1212, 0.6921], ["O", 0.517, 0.8292, 0.8006], ["O", 0.6773, 0.1338, 0.7748], ["Lu", 0.1801, 0.0816, 0.5198], ["O", 0.0514, 0.7504, 0.9513], ["O", 0.5287, 0.4797, 0.6162], ["O", 0.4561, 0.7903, 0.9575], ["Zn", 0.3198, 0.2775, 0.585], ["O", 0.2219, 0.831, 0.8096], ["O", 0.968, 0.2907, 0.9554], ["O", 0.0284, 0.3275, 0.7253], ["Lu", 0.0284, 0.7483, 0.5033], ["Lu", 0.1549, 0.0825, 0.6389], ["O", 0.0728, 0.7347, 0.6406], ["O", 0.4881, 0.2767, 0.5655], ["O", 0.6097, 0.9329, 0.7097], ["Lu", 0.7948, 0.9577, 0.7415], ["Zn", 0.4979, 0.2679, 0.9046], ["O", 0.758, 0.0831, 0.5564], ["Zn", 0.5902, 0.2809, 0.7532], ["O", 0.5976, 0.093, 0.6281], ["O", 0.5548, 0.8684, 0.5701], ["Lu", 0.4712, 0.9896, 0.9242], ["Zn", 0.9661, 0.6986, 0.7553], ["O", 0.8397, 0.0989, 0.873], ["O", 0.274, 0.3673, 0.7373], ["Zn", 0.9181, 0.0023, 0.8273], ["Lu", 0.7376, 0.7573, 0.5696], ["O", 0.0379, 0.5381, 0.4754], ["Zn", 0.9148, 0.8166, 0.6592], ["O", 0.3754, 0.3778, 0.8781]]}, "structure_after_r2scan": {"lattice_angstrom": [[10.88, 0.0, 0.0], [0.0, 10.88, 0.0], [0.0, 0.0, 31.32]], "sites_fractional": [["Si", 0.0227, 0.0133, 0.43], ["Si", 0.2237, 0.2336, 0.4344], ["Si", 0.9816, 0.4806, 0.4301], ["Si", 0.2794, 0.7723, 0.4324], ["Si", 0.4904, 0.9728, 0.4364], ["Si", 0.7616, 0.2818, 0.438], ["Si", 0.5089, 0.5223, 0.4357], ["Si", 0.7417, 0.7047, 0.4382], ["Si", 0.1216, 0.3691, 0.3889], ["Si", 0.379, 0.1237, 0.3953], ["Si", 0.1321, 0.8749, 0.3886], ["Si", 0.3793, 0.6295, 0.3892], ["Si", 0.6173, 0.3763, 0.3931], ["Si", 0.8719, 0.1317, 0.395], ["Si", 0.634, 0.8643, 0.3956], ["Si", 0.8756, 0.6202, 0.3877], ["Si", 0.9951, 0.2462, 0.3466], ["Si", 0.2556, 0.0048, 0.3473], ["Si", 0.0016, 0.7506, 0.3469], ["Si", 0.2501, 0.5006, 0.3479], ["Si", 0.4982, 0.2479, 0.3489], ["Si", 0.7502, 0.9989, 0.3505], ["Si", 0.5071, 0.7522, 0.3471], ["Si", 0.7451, 0.4957, 0.3468], ["Si", 0.125, 0.125, 0.3039], ["Si", 0.375, 0.375, 0.3039], ["Si", 0.125, 0.625, 0.3039], ["Si", 0.375, 0.875, 0.3039], ["Si", 0.625, 0.125, 0.3039], ["Si", 0.875, 0.375, 0.3039], ["Si", 0.625, 0.625, 0.3039], ["Si", 0.875, 0.875, 0.3039], ["Si", 0.0, 0.0, 0.2605], ["Si", 0.25, 0.25, 0.2605], ["Si", 0.0, 0.5, 0.2605], ["Si", 0.25, 0.75, 0.2605], ["Si", 0.5, 0.0, 0.2605], ["Si", 0.75, 0.25, 0.2605], ["Si", 0.5, 0.5, 0.2605], ["Si", 0.75, 0.75, 0.2605], ["Si", 0.125, 0.375, 0.2171], ["Si", 0.375, 0.125, 0.2171], ["Si", 0.125, 0.875, 0.2171], ["Si", 0.375, 0.625, 0.2171], ["Si", 0.625, 0.375, 0.2171], ["Si", 0.875, 0.125, 0.2171], ["Si", 0.625, 0.875, 0.2171], ["Si", 0.875, 0.625, 0.2171], ["Si", 0.0, 0.25, 0.1737], ["Si", 0.25, 0.0, 0.1737], ["Si", 0.0, 0.75, 0.1737], ["Si", 0.25, 0.5, 0.1737], ["Si", 0.5, 0.25, 0.1737], ["Si", 0.75, 0.0, 0.1737], ["Si", 0.5, 0.75, 0.1737], ["Si", 0.75, 0.5, 0.1737], ["Si", 0.125, 0.125, 0.1303], ["Si", 0.375, 0.375, 0.1303], ["Si", 0.125, 0.625, 0.1303], ["Si", 0.375, 0.875, 0.1303], ["Si", 0.625, 0.125, 0.1303], ["Si", 0.875, 0.375, 0.1303], ["Si", 0.625, 0.625, 0.1303], ["Si", 0.875, 0.875, 0.1303], ["Si", 0.9942, 0.0038, 0.0872], ["Si", 0.2446, 0.2562, 0.0883], ["Si", 0.9996, 0.5027, 0.0845], ["Si", 0.2477, 0.7511, 0.0858], ["Si", 0.4987, 0.0006, 0.0874], ["Si", 0.749, 0.2516, 0.0846], ["Si", 0.5021, 0.498, 0.0862], ["Si", 0.7526, 0.7483, 0.0874], ["Si", 0.1249, 0.3774, 0.0408], ["Si", 0.3678, 0.1276, 0.0479], ["Si", 0.1182, 0.8799, 0.0442], ["Si", 0.375, 0.6235, 0.0433], ["Si", 0.6236, 0.3742, 0.0389], ["Si", 0.8727, 0.1258, 0.0404], ["Si", 0.6233, 0.8711, 0.0457], ["Si", 0.8789, 0.6336, 0.0399], ["Si", 0.0213, 0.2307, 0.9978], ["Si", 0.2262, 0.0263, 0.0043], ["Si", 0.9822, 0.7849, 0.9951], ["Si", 0.2756, 0.4804, 0.9982], ["Si", 0.4678, 0.2603, 0.0017], ["Si", 0.7592, 0.9758, 0.0015], ["Si", 0.5165, 0.7336, 0.0013], ["Si", 0.7293, 0.5305, 0.9992], ["Lu", 0.2608, 0.7662, 0.9408], ["O", 0.1222, 0.5857, 0.7431], ["O", 0.9494, 0.8304, 0.7188], ["O", 0.624, 0.6354, 0.9831], ["O", 0.379, 0.8743, 0.4515], ["Zn", 0.4128, 0.4769, 0.759], ["O", 0.4351, 0.4847, 0.4794], ["O", 0.9793, 0.9368, 0.4721], ["O", 0.2197, 0.6728, 0.8803], ["O", 0.0004, 0.1577, 0.5319], ["Zn", 0.2429, 0.6885, 0.772], ["Lu", 0.2756, 0.7669, 0.6656], ["Lu", 0.5674, 0.084, 0.5385], ["O", 0.0257, 0.4387, 0.637], ["O", 0.7237, 0.7073, 0.7518], ["O", 0.6873, 0.5631, 0.5429], ["O", 0.1907, 0.0994, 0.8217], ["O", 0.7805, 0.5096, 0.9504], ["Lu", 0.5382, 0.7642, 0.7328], ["O", 0.5698, 0.0224, 0.4754], ["Zn", 0.8947, 0.4907, 0.8296], ["O", 0.9551, 0.0951, 0.7735], ["O", 0.9989, 0.1993, 0.6335], ["O", 0.8123, 0.7358, 0.8898], ["O", 0.5611, 0.6476, 0.8722], ["O", 0.824, 0.7009, 0.483], ["O", 0.4778, 0.1238, 0.8697], ["Lu", 0.5945, 0.0174, 0.8206], ["O", 0.1336, 0.1105, 0.4473], ["O", 0.6249, 0.6128, 0.4495], ["Lu", 0.3627, 0.8499, 0.556], ["Zn", 0.8286, 0.515, 0.506], ["O", 0.1798, 0.3599, 0.8258], ["Zn", 0.0701, 0.1552, 0.733], ["Zn", 0.0045, 0.5954, 0.6066], ["O", 0.4929, 0.3457, 0.7946], ["Zn", 0.0622, 0.2222, 0.825], ["O", 0.4954, 0.1802, 0.9589], ["O", 0.3778, 0.0328, 0.5339], ["Zn", 0.4849, 0.5706, 0.6615], ["O", 0.5208, 0.2397, 0.6981], ["Lu", 0.2813, 0.9766, 0.766], ["O", 0.6557, 0.3556, 0.8865], ["O", 0.2392, 0.5448, 0.9529], ["O", 0.3746, 0.3712, 0.9862], ["Zn", 0.7073, 0.5311, 0.7481], ["Lu", 0.5692, 0.2876, 0.6313], ["Zn", 0.6377, 0.1048, 0.6977], ["Lu", 0.5831, 0.9015, 0.637], ["O", 0.1983, 0.1638, 0.5782], ["O", 0.2813, 0.276, 0.6485], ["O", 0.1258, 0.1265, 0.9861], ["Lu", 0.3569, 0.2263, 0.8269], ["O", 0.299, 0.9117, 0.6203], ["Lu", 0.2161, 0.4804, 0.8838], ["O", 0.8691, 0.882, 0.98], ["O", 0.1672, 0.8873, 0.5359], ["Lu", 0.053, 0.3108, 0.5792], ["O", 0.6835, 0.0055, 0.9579], ["O", 0.7192, 0.521, 0.8139], ["Zn", 0.2488, 0.579, 0.5901], ["O", 0.5308, 0.5569, 0.7224], ["Lu", 0.4035, 0.753, 0.8455], ["O", 0.1031, 0.627, 0.5531], ["Zn", 0.7695, 0.4732, 0.5946], ["Zn", 0.6825, 0.638, 0.917], ["O", 0.8633, 0.3969, 0.45], ["Lu", 0.5497, 0.4674, 0.8454], ["Zn", 0.8345, 0.2404, 0.7726], ["O", 0.8902, 0.3982, 0.5489], ["O", 0.2207, 0.7001, 0.4729], ["O", 0.6104, 0.908, 0.8805], ["O", 0.4806, 0.7508, 0.663], ["Lu", 0.7889, 0.9316, 0.9053], ["O", 0.7807, 0.9096, 0.8053], ["Zn", 0.9077, 1.0, 0.5262], ["Lu", 0.0097, 0.7141, 0.8768], ["O", 0.921, 0.8335, 0.5507], ["O", 0.3759, 0.6375, 0.5514], ["O", 0.009, 0.507, 0.8844], ["Zn", 0.7785, 0.255, 0.8675], ["Zn", 0.8348, 0.2367, 0.5283], ["O", 0.7106, 0.247, 0.4848], ["Lu", 0.51, 0.4904, 0.5478], ["O", 0.8326, 0.6314, 0.6111], ["O", 0.4276, 0.0827, 0.7839], ["Zn", 0.3461, 0.2226, 0.7058], ["O", 0.2156, 0.0844, 0.71], ["Lu", 0.8396, 0.0688, 0.6221], ["O", 0.293, 0.9596, 0.965], ["Lu", 0.1847, 0.4308, 0.6784], ["Zn", 0.0775, 0.8443, 0.5879], ["Zn", 0.9266, 0.4349, 0.9306], ["O", 0.2392, 0.2975, 0.4809], ["O", 0.2312, 0.414, 0.5627], ["O", 0.3264, 0.809, 0.7298], ["O", 0.9381, 0.6618, 0.8137], ["Zn", 0.1399, 0.4238, 0.7702], ["O", 0.7735, 0.8718, 0.6283], ["Zn", 0.1843, 0.9453, 0.858], ["Lu", 0.8908, 0.3172, 0.6768], ["O", 0.7634, 0.3676, 0.7326], ["Lu", 0.7171, 0.7285, 0.8224], ["O", 0.2945, 0.5728, 0.6506], ["O", 0.0131, 0.9642, 0.6289], ["O", 0.3711, 0.592, 0.8051], ["O", 0.757, 0.3221, 0.6271], ["Lu", 0.2322, 0.5058, 0.5008], ["O", 0.9068, 0.3107, 0.8258], ["O", 0.331, 0.8908, 0.8894], ["O", 0.01, 0.9133, 0.8697], ["O", 0.8217, 0.119, 0.6911], ["O", 0.5321, 0.8284, 0.7996], ["O", 0.6893, 0.1324, 0.7711], ["Lu", 0.1911, 0.0792, 0.5184], ["O", 0.0547, 0.7519, 0.9508], ["O", 0.5419, 0.4786, 0.6155], ["O", 0.4596, 0.7867, 0.9572], ["Zn", 0.3326, 0.2758, 0.584], ["O", 0.2347, 0.8333, 0.8094], ["O", 0.9706, 0.2857, 0.9536], ["O", 0.0425, 0.327, 0.7245], ["Lu", 0.0364, 0.7465, 0.5013], ["Lu", 0.1699, 0.08, 0.6379], ["O", 0.0888, 0.7299, 0.6382], ["O", 0.5013, 0.275, 0.5649], ["O", 0.6278, 0.9289, 0.7083], ["Lu", 0.8105, 0.9541, 0.7395], ["Zn", 0.5112, 0.27, 0.907], ["O", 0.7694, 0.0814, 0.5555], ["Zn", 0.601, 0.2831, 0.7525], ["O", 0.6145, 0.0923, 0.6293], ["O", 0.5681, 0.8717, 0.5684], ["Lu", 0.4793, 0.9888, 0.9252], ["Zn", 0.9768, 0.696, 0.7552], ["O", 0.8007, 0.0884, 0.8654], ["O", 0.2883, 0.3714, 0.7355], ["Zn", 0.9209, 0.005, 0.8269], ["Lu", 0.75, 0.7559, 0.5671], ["O", 0.0387, 0.5379, 0.4741], ["Zn", 0.9314, 0.8125, 0.6574], ["O", 0.387, 0.3764, 0.8782]]}, "definitions": "The barrier for holes is the channel's valence edge less the insulator's, and that for electrons is the insulator's conduction edge less the channel's. By our own rule, the glass's valence edge passes over one filled level for every 20 anions, which in oxides usually puts it 0.2 to 0.7 eV under the highest, and with nitrogen can put it further. Its conduction edge passes over up to as many empty levels that are spread over fewer than ten atoms.", "run_times": ["r²SCAN and HSE06 on the channel's crystal in our DFT code (8 atoms): 26 s on 16 vCPUs (Intel Xeon).", "melt, quench and vibrations of the glass with PET-MAD, 6 runs (117 atoms): 1,003 to 3,613 s each on 4 vCPUs (AMD EPYC, Intel Xeon).", "r²SCAN relaxation of the glass in our DFT code, 6 runs (117 atoms): 285 to 1,067 s each on 16 vCPUs (AMD EPYC, Intel Xeon).", "levels of the glass in our DFT code, once with HSE06 and twice with dielectric-dependent PBE0, 6 runs (117 atoms): 685 to 1,386 s each on 16 vCPUs (AMD EPYC, Intel Xeon).", "melt and quench of the insulator on the channel with PET-MAD, 10 runs (230 atoms): 539 to 2,230 s each on 16 vCPUs (AMD EPYC, Intel Xeon).", "r²SCAN relaxation of the stack in our DFT code, 10 runs (230 atoms): 140 to 418 s each on 16 vCPUs (AMD EPYC, Intel Xeon)."]}